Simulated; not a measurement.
{"property": "formation energy and charge levels of a defect in a 2D semiconductor or insulator", "host": "monolayer GeS (puckered)", "formula": "GeS", "defect": "Ga on a site of Ge", "symbol": "Ga_Ge", "series": ["Atoms on a site of Ge, in monolayer GeS, with what is put in changing", "Monolayers with Ga on the site of a cation, with the host changing"], "method": "Plane-wave PAW DFT in our DFT code, on a free-standing monolayer that repeats only in its plane, with no symmetry and no vibrations. r²SCAN+rVV10 made 95 rough relaxations in a cell of 48 sites at one k-point, from different sites, remade bonds, random moves and net spins, and from the lowest neutral shapes among 120 relaxations in the learned potential PET-MAD and in another. r²SCAN+rVV10 relaxed the lowest few at each charge in the main cell of 100 sites at Γ, and HSE06, which has no dispersion here, relaxed the lowest few of those, and each charge's shape at the next. r²SCAN+rVV10 also tried HSE06's lowest. rev-vdW-DF2 relaxed only r²SCAN+rVV10's lowest, or failing that HSE06's. Each of these three functionals has its own lattice, which is held. Forces were brought under 0.025 eV/Å. The charges from −2 to +2 were tried. The screened hybrid is a single point on HSE06's structure. It is r²SCAN with a share of exact exchange that follows the sheet's calculated screening, from 12% at short range to 100% at long range. Spin–orbit coupling is only in the values that name it, which are single points with any moment along the normal. Each listed charge's lowest state in the main cell was tested by our DFT code's search for lower electronic states. A charged cell is corrected to a lone defect by our own form of the dielectric-slab correction (after Komsa and others, Phys. Rev. X 4, 031044), with r²SCAN+rVV10's static polarisabilities and the far atoms' potentials.", "lab_check_and_known_error": "This kind missed its lab check for levels, sites and ionisation energies, and passed it for the type of doping. The levels were measured by tunnelling in Mo and W dichalcogenides on substrates, while these sheets are free, and are themselves uncertain by 0.1 to 0.35 eV. With spin–orbit shifts added, HSE06's one-electron levels missed 21 measured depths by 0.30 eV on average (14% of the gap, against a mark of 10%), mostly by being shallower, and ordered 87% of clearly different pairs rightly. Its charge transition levels missed 12 by 0.29 eV (15%), the screened hybrid's by 0.27 (14%), and both ordered only 55% rightly. HSE06 had the measured type of doping in 24 of 26 cases, and the site, shape or spin in 10 of 14, some of them measured on thicker crystals, and two hosts' ionisation energies missed by 3% on average. Before doubtful measurements were set aside those were 25 of 29, 10 of 15 and, for three hosts, 6%. No formation energy was checked against a measurement. In r²SCAN+rVV10, and mostly in Mo and W dichalcogenides, a cell about twice as large moved formation energies and levels by 0.02 eV on average (under 1% of the mean energy or gap), though a shallow carrier's can move by 0.2. In that functional VASP repeated 49 formation energies to 0.02 eV on average (0.7% of their mean size), and 99 levels to under 0.01 eV (0.3% of the gap). In 59 cases from across this kind, a search with three times the starts found an HSE06 state that was over 0.1 eV lower (4% of a typical gap) at 10 of 195 charges, by up to 0.85 eV, though at none in a Mo or W dichalcogenide.", "definitions": "A defect counts as named while its guests stay near their sites and no other atom leaves its own by most of a bond. Other defects of the same atoms, such as swaps, weren't searched in full. Charge transition levels are thermodynamic, between the lowest shapes and spins found at each charge, and include the weakly screened energy of charging a sheet in vacuum. Of the band gaps, only the screened hybrid's and G₀W₀'s have that energy too, so a level just beyond another method's edge (a negative depth) can be inside a free sheet's gap. The screened hybrid's depths can be a few tenths of an eV too large, as its gap is mostly wider than G₀W₀'s and lacks spin–orbit coupling. A substrate or a dielectric would narrow the gap, and make donors and acceptors shallower. A carrier spreads over the cell if its mean weight on the outer half of the atoms is over 60% of that on all. A charge that is only such a carrier isn't counted, and a method that doesn't hold a charge has no value for its levels. A defect that is positive at mid-gap acts as a donor, and one that is negative as an acceptor, while a neutral one may still be a deep trap. There two charges are given where a level lies within 0.1 eV, and a neutral defect's spread carrier counts as given up. The screening length is 2π times the in-plane polarisability. One-electron levels are Kohn–Sham eigenvalues above that method's valence band, aligned by the far atoms with no charge correction. They're among the ten bands on either side of the last filled one, less those that spread over the cell. Without spin or spin–orbit coupling each holds two electrons. HSE06's solid reservoirs have r²SCAN+rVV10's cells, which are scaled to its own minimum unless they hold layers, chains or molecules. In a limit that is rich in one of the host's elements, the monolayer sets the other's, and no further compound is considered. A method in which the monolayer is unstable against its elements has no such limits. Heights count from the bent sheet, and nearest atoms are in Å from the defect's middle, with z along the normal. Moments are Hirshfeld's. A small v is a vacancy.", "notes": ["At the charge +2, r²SCAN+rVV10 didn't hold a further hole at the defect.", "At the charge -2, r²SCAN+rVV10 didn't hold a further electron at the defect."], "host_values": {"lattice_constants_Å": {"HSE06": [3.543, 4.653], "r²SCAN+rVV10": [3.533, 4.606], "rev-vdW-DF2": [3.67, 4.376]}, "bonds_in_HSE06_Å": {"Ge–S": [2.4, 2.41]}, "band_gap_eV": {"HSE06": 2.46, "screened hybrid": 3.46, "r²SCAN+rVV10": 1.98, "rev-vdW-DF2": 1.65, "r²SCAN+rVV10 with spin–orbit coupling": 1.96, "G₀W₀ from r²SCAN, on HSE06's structure": 3.44}, "valence_band_from_the_vacuum_eV": {"HSE06": -5.59, "screened hybrid": -6.14, "r²SCAN+rVV10": -5.34, "rev-vdW-DF2": -5.16, "r²SCAN+rVV10 with spin–orbit coupling": -5.34}, "static_screening_length_in_r²SCAN+rVV10_Å": 34.8, "carriers_trapped_by_the_perfect_sheet": {"about": "In the same cells and methods, the sheet with no defect was searched for a pair of holes or of electrons that traps itself, from joined atoms and broken bonds, and in HSE06 for a single carrier, from a few distortions. A positive depth means that they are lower trapped than in the band, and a negative one that the state is metastable. No barrier to trapping was calculated, and none of this was checked against a measurement.", "states": [{"carriers": "an electron", "structure_in_HSE06": "No bond is made or broken. The sheet bends by 0.1 Å across the cell. The largest moment is 0.28 μB, on Ge.", "transition": "(0/-1)", "below_the_conduction_band_eV": {"HSE06": -0.33, "screened hybrid": 0.19}}, {"carriers": "two electrons", "structure_in_HSE06": "One S lies 0.87 Å outwards and 0.64 Å sideways from a site of S, with 2 Ge at 2.31 Å. From it, that site's other neighbours are 1 Ge at 3.06 Å. Of the host's atoms, these have drawn apart: Ge–S from 2.41 to 3.12 Å and Ge–S from 2.41 to 3.13 Å. The sheet bends by 0.4 Å across the cell.", "transition": "(0/-2)", "below_the_conduction_band_eV": {"HSE06": -0.29, "screened hybrid": 0.2, "r²SCAN+rVV10": -0.5}}, {"carriers": "a hole", "structure_in_HSE06": "No bond is made or broken. The sheet bends by 0.2 Å across the cell. The largest moment is 0.40 μB, on Ge.", "transition": "(+1/0)", "above_the_valence_band_eV": {"HSE06": -0.45, "screened hybrid": 0.01}}, {"carriers": "two holes", "structure_in_HSE06": "One S lies 0.40 Å outwards and 1.13 Å sideways from a site of S, with 3 Ge at 2.27, 2.50 and 2.58 Å. From it, that site's other neighbours are 1 Ge at 4.03 Å. The sheet bends by 0.5 Å across the cell.", "transition": "(+2/0)", "above_the_valence_band_eV": {"HSE06": -0.61, "screened hybrid": -0.24, "r²SCAN+rVV10": -0.97}}]}, "formation_energy_eV_per_formula_unit": {"HSE06": -0.44, "r²SCAN+rVV10": -0.32, "rev-vdW-DF2": -0.46}}, "formation_energy_when_neutral_eV": {"from solid Ga (Cmce) and diamond-structure Ge": {"HSE06": 0.1, "r²SCAN+rVV10": 0.08, "rev-vdW-DF2": 0.27}, "on the two limits": "They are lower bounds, since a guest's own compounds with the host's elements may form first, which can raise them by several eV.", "Ge-rich, with Ga from solid Ga (Cmce)": {"HSE06": 0.1, "r²SCAN+rVV10": 0.08, "rev-vdW-DF2": 0.27}, "S-rich, with Ga from solid Ga (Cmce)": {"HSE06": -0.34, "r²SCAN+rVV10": -0.24, "rev-vdW-DF2": -0.2}}, "charge_with_the_Fermi_level_at_mid_gap": {"HSE06": "0", "screened hybrid": "0", "r²SCAN+rVV10": "0", "rev-vdW-DF2": "0 or -1"}, "charges_stable_within_the_gap": {"HSE06": [1, 0, -1], "screened hybrid": [1, 0, -1]}, "charge_transition_levels": [{"transition": "(+1/0)", "from_the_vacuum_eV": {"HSE06": -4.79, "screened hybrid": -4.98, "r²SCAN+rVV10": -4.95, "rev-vdW-DF2": -4.77, "r²SCAN+rVV10 with spin–orbit coupling": -4.95}, "above_the_valence_band_eV": {"HSE06": 0.8, "screened hybrid": 1.17, "r²SCAN+rVV10": 0.39, "rev-vdW-DF2": 0.38, "r²SCAN+rVV10 with spin–orbit coupling": 0.39}, "below_the_conduction_band_eV": {"HSE06": 1.66, "screened hybrid": 2.29, "r²SCAN+rVV10": 1.59, "rev-vdW-DF2": 1.27, "r²SCAN+rVV10 with spin–orbit coupling": 1.57}}, {"transition": "(0/-1)", "from_the_vacuum_eV": {"HSE06": -4.16, "screened hybrid": -4.16, "r²SCAN+rVV10": -4.13, "rev-vdW-DF2": -4.32, "r²SCAN+rVV10 with spin–orbit coupling": -4.13}, "above_the_valence_band_eV": {"HSE06": 1.43, "screened hybrid": 1.98, "r²SCAN+rVV10": 1.21, "rev-vdW-DF2": 0.84, "r²SCAN+rVV10 with spin–orbit coupling": 1.21}, "below_the_conduction_band_eV": {"HSE06": 1.02, "screened hybrid": 1.48, "r²SCAN+rVV10": 0.77, "rev-vdW-DF2": 0.81, "r²SCAN+rVV10 with spin–orbit coupling": 0.75}}], "agreement_of_the_methods": "HSE06, r²SCAN+rVV10 and rev-vdW-DF2 agree on the sign of the formation energy from the elements, and span 0.19 eV, or 70% of the largest. HSE06, screened hybrid, r²SCAN+rVV10 and rev-vdW-DF2 agree on its charge at mid-gap, though a level lies close to there. From the vacuum, the 4 functionals' (+1/0) levels span 0.21 eV, or 9% of HSE06's gap. From the vacuum, the 4 functionals' (0/-1) levels span 0.19 eV, or 8% of HSE06's gap.", "states": [{"charge": 1, "method": "HSE06", "net_spin_μB": 0, "structure": "One Ga lies 0.86 Å inwards and 0.32 Å sideways from a site of Ge, with 3 S at 2.21 Å. The sheet bends by 0.3 Å across the cell.", "Bader_charges_e": ["Ga +1.29"], "one_electron_levels_in_the_gap_eV": {"HSE06": ["2.09: empty, 37% on S, 33% on Ge, 30% on Ga", "2.38: empty, 47% on Ge, 41% on S, 12% on Ga"], "r²SCAN+rVV10 with spin–orbit coupling": ["1.52 (×2): empty"]}, "charge_correction_eV": 0.66, "nearest_atoms": ["Ga 0.00 0.00 0.21", "S 0.00 1.30 -1.57", "S 1.81 -1.12 0.81", "S -1.81 -1.12 0.80", "Ge 1.82 -2.11 -1.52", "Ge -1.82 -2.11 -1.52", "S 1.76 3.30 0.78", "S -1.76 3.30 0.78", "Ge -3.61 0.54 1.02", "Ge 3.61 0.55 1.02"]}, {"charge": 0, "method": "HSE06", "net_spin_μB": 1, "structure": "One Ga lies 0.26 Å inwards and 0.08 Å sideways from a site of Ge, with 3 S at 2.36 Å.", "largest_moments_μB": ["Ga 0.54", "S 0.10", "S 0.09", "S 0.09"], "Bader_charges_e": ["Ga +0.94"], "one_electron_levels_in_the_gap_eV": {"HSE06": ["0.34: up, filled, 46% on S, 43% on Ga, 11% on Ge", "1.97: down, empty, 45% on Ga, 41% on S, 14% on Ge"], "r²SCAN+rVV10 with spin–orbit coupling": ["0.27: filled", "1.50: empty"]}, "nearest_atoms": ["Ga 0.00 0.00 0.99", "S 0.00 0.87 -1.19", "S -1.82 -1.50 1.00", "S 1.82 -1.50 1.00", "S -1.77 3.10 0.92", "S 1.77 3.10 0.92", "Ge 3.57 0.12 1.24", "Ge -3.57 0.12 1.24", "Ge 1.79 -2.25 -1.29", "Ge -1.79 -2.25 -1.30"]}, {"charge": -1, "method": "HSE06", "net_spin_μB": 0, "structure": "One Ga lies 0.37 Å outwards from a site of Ge, with 3 S at 2.65 (×2) and 2.67 Å.", "Bader_charges_e": ["Ga +0.59"], "one_electron_levels_in_the_gap_eV": {"HSE06": ["0.25: filled, 52% on S, 27% on Ga, 21% on Ge"], "r²SCAN+rVV10 with spin–orbit coupling": ["0.31 (×2): filled"]}, "charge_correction_eV": 0.67, "nearest_atoms": ["Ga 0.00 0.00 1.75", "S 0.00 0.69 -0.84", "S -1.84 -1.80 1.11", "S 1.84 -1.80 1.11", "Ge -3.53 -0.18 1.38", "Ge 3.53 -0.18 1.38", "S -1.78 3.04 1.05", "S 1.78 3.04 1.04"], "next_states_found": [{"higher_by_eV": {"HSE06": 0.06}, "net_spin_μB": 0, "structure": "One S lies 1.23 Å outwards and 0.84 Å sideways from a site of S, with 1 Ga at 2.23 Å and 1 Ge at 2.27 Å. From it, that site's other neighbours are 1 Ge at 4.34 Å. One Ga lies 0.65 Å inwards and 1.15 Å sideways from a site of S, with 3 S at 2.23, 2.44 and 2.46 Å and 1 Ge at 2.56 Å. A site of Ge is empty, and around it S–S is 3.62 Å, against 3.54 Å in the perfect sheet. Those two sites are 2.41 Å apart. The sheet bends by 0.4 Å across the cell."}]}], "lowest_neutral_shapes_of_the_search": [{"method": "r²SCAN+rVV10, roughly, in the small cell", "above_the_lowest_eV": 0.0, "net_spin_μB": 1, "structure": "One Ga lies 0.25 Å inwards and 0.09 Å sideways from a site of Ge, with 3 S at 2.35 Å."}, {"method": "r²SCAN+rVV10, roughly, in the small cell", "above_the_lowest_eV": 0.29, "net_spin_μB": 1, "structure": "One S lies 0.98 Å outwards and 0.58 Å sideways from a site of S, with 1 Ga at 2.19 Å and 1 Ge at 2.32 Å. From it, that site's other neighbours are 1 Ge at 3.84 Å. One Ga lies 1.02 Å inwards and 1.01 Å sideways from a site of Ge, with 3 S at 2.19, 2.29 and 2.33 Å and 1 Ge at 2.63 Å. Those two sites are 2.41 Å apart. The sheet bends by 0.2 Å across the cell."}, {"method": "r²SCAN+rVV10, roughly, in the small cell", "above_the_lowest_eV": 0.56, "net_spin_μB": 1, "structure": "One Ga lies 1.35 Å inwards and 0.67 Å sideways from a site of Ge, with 3 S at 2.24 and 2.28 (×2) Å and 2 Ge at 2.75 and 2.79 Å."}, {"method": "r²SCAN+rVV10, roughly, in the small cell", "above_the_lowest_eV": 0.98, "net_spin_μB": 1, "structure": "One S lies 0.94 Å outwards and 0.96 Å sideways from a site of S, with 1 Ga at 2.43 Å and 2 Ge at 2.45 and 2.48 Å. From it, that site's other neighbours are 1 Ge at 3.24 Å. One Ga lies 0.96 Å inwards and 0.25 Å sideways from a site of Ge, with 3 S at 2.40 and 2.42 (×2) Å and 1 Ge at 2.54 Å. Those two sites are 2.40 Å apart. The sheet bends by 0.2 Å across the cell."}], "run_times": ["r²SCAN+rVV10 single point in our DFT code (48 atoms): 17 s on 4 vCPUs (AMD EPYC).", "r²SCAN+rVV10 rough relaxations of the search, up to eight in turn, in our DFT code, 18 runs (48 atoms): 42 to 7,640 s each on 4 vCPUs (AMD EPYC, Intel Xeon).", "relaxations with a learned potential, and not DFT (48 atoms): 15 s on one shared H100.", "relaxations with the learned potential PET-MAD, and not DFT (48 atoms): 62 s on 16 vCPUs (Intel Xeon).", "r²SCAN+rVV10 single point in our DFT code, 5 runs (100 atoms): 32 to 292 s each on 16 vCPUs (AMD EPYC, AMD EPYC 9755, Intel Xeon).", "r²SCAN+rVV10 relaxation in our DFT code, 8 runs (100 atoms): 78 to 804 s each on 16 vCPUs (AMD EPYC, AMD EPYC 9755, Intel Xeon, Intel Xeon 6975P-C).", "HSE06 single point in our DFT code (100 atoms): 12 s on one H200.", "HSE06 relaxation in our DFT code, 4 runs (100 atoms): 110 to 194 s each on 16 vCPUs (AMD EPYC, Intel Xeon, Intel Xeon 6975P-C).", "HSE06 relaxation in our DFT code, 4 runs (100 atoms): 16 to 34 s each on one H100.", "HSE06 search for a lower electronic state in our DFT code, 4 runs (100 atoms): 29 to 38 s each on one H100.", "r²SCAN+rVV10 search for a lower electronic state in our DFT code, 4 runs (100 atoms): 146 to 645 s each on 16 vCPUs (AMD EPYC, AMD EPYC 9755, Intel Xeon).", "screened hybrid single point in our DFT code (100 atoms): 23 s on one H200.", "screened hybrid single point with a search for a lower electronic state in our DFT code, 3 runs (100 atoms): 34 to 72 s each on one H100.", "rev-vdW-DF2 single point in our DFT code (100 atoms): 49 s on 16 vCPUs (Intel Xeon).", "rev-vdW-DF2 relaxation with a search for a lower electronic state in our DFT code, 3 runs (100 atoms): 61 to 91 s each on 16 vCPUs (AMD EPYC, Intel Xeon).", "r²SCAN+rVV10 spin–orbit single point in our DFT code (100 atoms): 9 s on one H200.", "r²SCAN+rVV10 spin–orbit single point with a search for a lower electronic state in our DFT code, 3 runs (100 atoms): 11 to 33 s each on one H100."]}